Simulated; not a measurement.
{"formula": "C24H16Cl4Hg2N6", "space_group": "P-1", "property": "spin–orbit splittings at the band edges", "method": {"name": "r²SCAN with spin–orbit coupling", "program": "dft", "known_error": "In our tests on 11 semiconductors with no atom heavier than tellurium, r²SCAN's split-off energies were typically 5% under the measured ones (in Carrier and Wei, arXiv:cond-mat/0403409), while its gaps are usually too narrow, and its spin splittings have had only one test against measurement (Sakano et al., arXiv:1205.3005)."}, "notes": ["The bands, and so the gap, were made self-consistent with spin–orbit coupling, with no atom moved.", "The crystal has an inversion, which with time reversal keeps every level twofold, so no band's spins are split.", "Coordinates of k are in the reciprocal axes of the conventional cell.", "The remaining notes are on the crystal's structure and ground state.", "In a crystal of molecules, the gap in r²SCAN+rVV10 was typically 35 to 45% narrower than by G₀W₀ in our tests."], "caution": "Some of these results are doubtful; see the notes after them.", "values": {"r²SCAN_gap_without_the_coupling_eV": 2.39, "r²SCAN_gap_with_the_coupling_eV": 2.35, "valence_top_at": "near k = (0.35, −0.17, 0.29)", "conduction_bottom_at": "zone-boundary point k = (0.5, 0, −0.5)", "valence_spin_splitting_meV": 0, "valence_spin_splitting_coefficient_α_eV_Å": 0, "conduction_spin_splitting_meV": 0, "conduction_spin_splitting_coefficient_α_eV_Å": 0}, "structure": {"cell": {"a": 6.857, "b": 9.273, "c": 10.656, "alpha": 110.76, "beta": 98.76, "gamma": 101.59}, "sites": [["Hg", "2i", -0.0049, 0.4056, 0.2852], ["C", "2i", 0.1071, 0.0505, 0.1328], ["C", "2i", 0.1493, 0.9285, 0.0247], ["C", "2i", 0.1973, 0.1044, 0.2831], ["C", "2i", 0.2078, 0.9932, 0.3421], ["C", "2i", 0.2803, 1.0494, 0.4845], ["C", "2i", 0.3261, 0.3156, 0.4945], ["C", "2i", 0.3228, 0.8572, 0.0377], ["C", "2i", 0.3454, 0.2138, 0.5617], ["C", "2i", 0.3429, 0.1361, 0.8504], ["C", "2i", 0.4652, 0.6538, 0.9351], ["C", "2i", 0.3583, 0.2803, 0.9572], ["C", "2i", 0.4981, 0.9354, 0.1464], ["N", "2i", 0.0368, 0.8815, 0.8965], ["N", "2i", 0.2497, 0.2627, 0.3584], ["N", "2i", 0.31, 0.7194, 0.9329], ["H", "2i", 0.1604, 0.8654, 0.2788], ["H", "2i", 0.286, 0.9644, 0.5325], ["H", "2i", 0.2074, 0.0767, 0.7652], ["H", "2i", 0.3704, 0.4448, 0.5514], ["H", "2i", 0.2377, 0.3405, 0.9602], ["H", "2i", 0.4121, 0.2637, 0.672], ["H", "2i", 0.4494, 0.5436, 0.8472], ["H", "2i", 0.5156, 0.052, 0.2259], ["Cl", "2i", 0.207, 0.6904, 0.5791], ["Cl", "2i", 0.17, 0.5734, 0.189]], "relaxed_in": "r²SCAN+rVV10", "starting_structure": "a measured one from the Crystallography Open Database"}, "ground_state": {"method": "r²SCAN+rVV10", "program": "dft", "energy_above_hull_meV_per_atom": 281, "magnetic_order": "none"}, "notes_on_the_results": {"notes": ["Without the coupling, the valence edge at the zone-boundary point k = (0.5, 0, 0) has three levels within 129 meV. With it, the second pair of levels there lies 129 meV lower than the first, and the third 139 meV lower. The closest fit to one threefold level has a split-off energy of under 1 meV. That doesn't count as a value, since the fit misses one of the levels by 7.9 meV.", "Without the coupling, the conduction edge isn't a threefold level that lies clear of the other bands, so it gets no split-off energy.", "The remaining notes are on the crystal's structure and ground state.", "The crystal's relaxation moved far from the starting structure.", "Its volume ends 6% smaller than in the measured structure from which it began. The calculation leaves out thermal and zero-point expansion."]}, "run_times": {"this_property": ["r²SCAN single point, 2 runs (52 atoms): 6 s (24 k-points) and 13 s (80 k-points) on 16 vCPUs (AMD EPYC).", "r²SCAN single point with band energies, 2 runs (52 atoms, 24 k-points): 35 s (bands at 59 k-points) and 42 s (bands at 77 k-points) on 16 vCPUs (Intel Xeon).", "r²SCAN+SOC single point with band energies (52 atoms, 24 k-points, with a search for the band edges over many further k-points): 74 s on 16 vCPUs (Intel Xeon).", "Together these used 45 vCPU-minutes."]}}